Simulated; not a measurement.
{"formula": "Sr3InCrO6", "space_group": "R-3c", "property": "magnetic ground state among collinear orders", "method": {"name": "r²SCAN+U (U = 1 eV on Cr)", "program": "dft", "known_error": "On oxides and halides with a U in our tests, it told rightly whether a magnet has a net moment or is an antiferromagnet in 158 of 184, missed measured ordered moments by 0.3 μB on average, and gave an order to 10 of 11 that really have none."}, "notes": ["The moments are spins alone, and a site's is that within a sphere whose radius is about 0.4 of its atom's shortest bond.", "In our tests on oxides, the gap in r²SCAN with a U missed measured ones by 0.5 eV on average, and was about as often too wide as too narrow."], "caution": "Some of these results are doubtful; see the notes after them.", "values": {"magnetic_order": "antiferromagnetic", "kind_of_order_is_decided_in_this_method": true, "net_moment_μB_per_formula_unit": 0.0, "site_moments_μB": {"Cr": [2.43, -2.43]}, "list_of_orders": [{"order": "the ground state's order (spins opposed in all of the Cr–Cr pairs at 5.58 Å, all at 5.90 Å and none at 6.72 Å)", "energy_meV_per_magnetic_atom": -5.2}, {"order": "spins opposed in all of the Cr–Cr pairs at 5.58 Å, 1/3 at 5.90 Å and 2/3 at 6.72 Å", "energy_meV_per_magnetic_atom": -4.9}, {"order": "spins opposed in half of the Cr–Cr pairs at 5.58 Å, half at 5.90 Å and all at 6.72 Å", "energy_meV_per_magnetic_atom": -3.0}, {"order": "spins opposed in half of the Cr–Cr pairs at 5.58 Å, half at 5.90 Å and 1/3 at 6.72 Å", "energy_meV_per_magnetic_atom": -2.7}, {"order": "parallel spins", "energy_meV_per_magnetic_atom": 0}]}, "structure": {"cell": {"a": 9.693, "c": 11.169}, "sites": [["Sr", "18e", 0.3661, 0, 0.25], ["In", "6a", 0, 0, 0.25], ["Cr", "6b", 0, 0, 0], ["O", "36f", 0.0207, 0.1729, 0.3886]], "relaxed_in": "r²SCAN+U (U = 1 eV on Cr)", "starting_structure": "a calculated one from the Materials Cloud three-dimensional crystals database, as copied in the data set Massive Atomic Diversity"}, "ground_state": {"method": "r²SCAN+U", "program": "dft", "energy_above_hull_meV_per_atom": 0}, "notes_on_the_results": {"notes": ["By their coarse meshes of k-points, the list's energies can be several meV off.", "Spins are opposed in all of the Cr–Cr pairs at 5.58 Å and in all at 5.90 Å. The spins form alternating (101) layers, 3.4 Å apart.", "This is the lowest state found from seven collinear starts. The list's distances and energies, per Cr, are from rougher runs with fewer k-points, on the structure relaxed from parallel spins. With the full k-points, and relaxed only where that promised a gain, this state lies 5.1 meV per Cr below parallel spins. The list leaves out further states, from −0.7 up."]}}